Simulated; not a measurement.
{"formula": "Na3Y2PuSe6", "space_group": "C2/m", "property": "magnetic ordering temperature, exchange couplings and magnons", "method": {"name": "r²SCAN+rVV10 fit to collinear orders' energies, with a classical Monte Carlo", "program": "The DFT code and UppASD 6.0.2", "known_error": "Our tests had too few crystals with such spins to give its error."}, "notes": ["These values belong to the calculated collinear order, which may well not be the real one, and another order would have others.", "The couplings are from the energies of collinear orders, with the relaxed crystal held. 10 runs were made, in cells of up to 24 atoms. The k-meshes have 30 to 32 points.", "The Curie–Weiss temperature is much rougher than an ordering temperature, and can have the wrong sign where couplings compete.", "With the same couplings, quantum spins S would have mean-field and Curie–Weiss temperatures (S + 1)/S times as large as these classical ones.", "The remaining notes are on the crystal's structure and ground state.", "A partly filled 5f shell has several states in r²SCAN, and a calculation can end in one that is up to 0.1 eV per atom above the lowest, with another gap and another ranking of the magnetic orders.", "r²SCAN puts the filled 5f levels of plutonium too high and the empty ones too low, so the real gap may be much wider than r²SCAN's.", "With spin–orbit coupling a gap in r²SCAN+rVV10 is usually too narrow, so it needn't be nearer the real one than the gap without.", "r²SCAN+rVV10 can choose the wrong magnetic order, or give one to a crystal that really has none."], "caution": "Some of these results are doubtful; see the notes after them.", "structure": {"cell": {"a": 7.186, "b": 12.472, "c": 7.257, "beta": 109.33}, "sites": [["Na", "2a", 0, 0, 0], ["Na", "4g", 0, 0.3344, 0], ["Y", "4h", 0, 0.1668, 0.5], ["Pu", "2d", 0, 0.5, 0.5], ["Se", "4i", 0.2396, 0, 0.7344], ["Se", "8j", 0.2475, 0.3306, 0.7344]], "relaxed_in": "r²SCAN+rVV10", "starting_structure": "a calculated one from the Alexandria database"}, "values": {"neel_temperature_K": null}, "ground_state": {"method": "r²SCAN+rVV10", "program": "dft", "energy_above_hull_meV_per_atom": 1, "magnetic_order": "antiferromagnetic", "kind_of_order_is_decided_in_this_method": false}, "notes_on_the_results": {"notes": ["Because of the f moments of Pu, none of the figures below is given as a value.", "They are fitted to E = −Σ J e·e over pairs of unit vectors, so a positive J favours parallel spins. There are 5 couplings, out to 9.3 Å, which take in those of longer bonds. They have as many terms as there are energies, so nothing tests the fit. The spins are Pu 5.0 μB, by the orders' net moments. Spin–orbit coupling is left out, and the functional describes the f moments of Pu badly, so what follows may be far from the truth. One of the orders lies 1.0 meV per spin below the calculated order.", "The chief couplings in meV, each with the first atom's number of such neighbours and how their spins lie: Pu–Pu −0.35 (2 at 7.19 Å, opposed), +0.04 (4 at 7.19 Å, half opposed), −0.27 (2 at 7.26 Å, parallel), +0.23 (2 at 8.35 Å, opposed), 0.00 (4 at 9.34 Å, half opposed).", "All of one atom's couplings add up to: Pu −0.31 meV. In such a sum each counts as positive where it favours this order. In the model, parallel spins lie 0.16 meV per spin above this order, with the structure held.", "Cooled in UppASD, the model ends in a spiral or canted state, 1.0 meV per spin below this order. In that state the Pu–Pu pairs at 7.26 Å that are parallel in this order have a mean cosine of −1.00, and the Pu–Pu pairs at 8.35 Å that are opposed in this order have a mean cosine of +1.00.", "In a classical Monte Carlo (UppASD) the cooled state orders at 3.1 K, against 6.6 K in mean field. That state isn't the collinear order that was calculated. In one direction its order has next to no stiffness, since its layers or chains are hardly coupled or since couplings cancel, and a lone layer or chain of such spins never quite orders. So the Monte Carlo's figure is only an estimate: the temperature at which the order spreads across the finite sample that was simulated, or across one of its layers. Whether and where the real crystal orders would depend on its anisotropy and on quantum fluctuations, which are left out. The Curie–Weiss temperature is −2.4 K for these classical spins.", "The remaining notes are on the crystal's structure and ground state.", "The ground state's moments on plutonium are the spins alone, without the orbital moments that spin–orbit coupling brings. The real moments on plutonium, and their order, may be quite different, or they may vanish.", "The ground state's band edges weren't searched for again with spin–orbit coupling, so its gap with that may be too wide."]}, "run_times": {"this_property": ["r²SCAN+rVV10 single point, 10 runs (24 atoms, spin-polarised): from 77 s to 8.1 min (both of those: 32 k-points) on 16 vCPUs, summing to 28 min.", "UppASD, classical Heisenberg Monte Carlo temperature scan with the model's ground state (2 spins and 14 couplings per cell, supercells of some thousands of spins): 53 s on 16 vCPUs (AMD EPYC).", "Together these used 7.8 vCPU-hours."]}}